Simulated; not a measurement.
{"formula": "GdPdBi", "space_group": "F-43m", "property": "the elastic constants, and the bulk, shear and Young's moduli", "method": {"name": "small strains, starting from the crystal as relaxed in BLYP", "program": "our DFT code", "run_in": "BLYP", "as_run": ["Our DFT code strained the relaxed crystal, in BLYP."], "in_general": "The cell is strained slightly along each independent direction, its atoms are relaxed, and the elastic constants are read from the stresses, in the ground state's own method and magnetic order. The moduli are Hill's means for a dense polycrystal at 0 K. They say how a perfect crystal gives at first, and nothing of when it yields or breaks. Our DFT code, VASP or ABINIT gives the forces and stresses, and our own scripts fit the constants to them. Outside our DFT code they also relax the atoms, and they correct VASP's stress for its cutoff."}, "notes": ["Our DFT code strained the relaxed crystal, in BLYP."], "values": {"bulk_modulus_in_GPa": 64, "shear_modulus_in_GPa": 28, "Young's_modulus_in_GPa": 74}, "structure": {"cell": {"a": 6.913}, "sites": [["Gd", "4a", 0, 0, 0], ["Pd", "4c", 0.25, 0.25, 0.25], ["Bi", "4b", 0.5, 0.5, 0.5]], "relaxed_in": "BLYP", "starting_structure": "a calculated one from the Materials Project"}, "notes_on_the_results": {"notes": ["Elastic constants in GPa (atoms relaxed under strains of about 2%, averaged over magnetic domains): C₁₁ = 98.9, C₁₂ = 46.1, C₄₄ = 29.5.", "A polycrystal, by Hill's mean: bulk modulus 63.7 GPa, shear modulus 28.2 GPa, Young's modulus 73.7 GPa, Poisson's ratio 0.31."]}, "run_times": {"this_calculation": ["Our DFT code, BLYP relaxation in a fixed cell for the elastic constants, 5 runs (6 atoms, 14×14×14 k-mesh, spin-polarised): from 47 s (2 steps) to 6.5 min (3 steps) on 16 vCPUs (AMD EPYC), summing to 20 min."]}}